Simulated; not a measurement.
{"formula": "In2TeSe4", "space_group": "I4/m", "property": "point defect", "of": {"defect": "F on Se's site"}, "method": {"name": "r²SCAN+rVV10 supercell at one k-point, searched from several starting structures in PBEsol, corrected for its size, and set against HSE06's band edges", "program": "VASP 6.6.1, with our DFT code for the band edges and the permittivity, and pydefect 0.10.1 for the correction", "known_error": "Twenty donors' levels were 0.15 eV from measured ones on average, but the seven deeper than 0.1 eV were 0.4 off and the worst 1.4; formation energies were 0.5 eV off for Schottky and Frenkel pairs, nearly all in halides, and a like calculation of neutral oxygen vacancies was 0.8 eV off."}, "notes": ["Charges from +1 to −1 were calculated, in a supercell of 56 atoms whose images lie 12.8 Å apart. There, at one mean-value k-point, away from Γ, VASP relaxed eleven defect structures with PBEsol, and then, with r²SCAN+rVV10, the best at each charge that the defect held. A relaxation stops, often at its first step in the second functional, once it is predicted to gain under 4 meV more in the first or 8 meV in the second, and that gain is counted. One that runs out of steps may have up to 50 meV left. The size correction (after Kumagai and Oba) uses a static permittivity of 10 to 23 by axis.", "F₂ is taken as no richer than at 1000 K and 1 bar, and all else is at 0 K.", "Only the nearest neighbours are listed, so longer bonds may be left out.", "The remaining notes are on the crystal's structure and ground state.", "The gap in r²SCAN+rVV10 is typically 20 to 30% too narrow, by our tests."], "structure": {"cell": {"a": 7.566, "c": 6.965}, "sites": [["In", "4d", 0, 0.5, 0.25], ["Te", "2a", 0, 0, 0], ["Se", "8h", 0.1891, 0.3236, 0]], "relaxed_in": "r²SCAN+rVV10", "starting_structure": "a calculated one from the Alexandria database"}, "values": {"host_band_gap_eV": 2.05, "stable_charges": [1, -1], "transition_levels": [{"charges": "+1/-1", "above_valence_band_eV": 1.21, "below_conduction_band_eV": 0.84}], "formation_energy_with_fermi_level_at_valence_band_top_eV": {"+1": 0.22, "-1": 2.64}, "formation_energy_with_fermi_level_in_mid_gap_eV": 1.24, "growth_for_these_energies": {"favours_the_defect": "most", "chemical_potentials_from_elements_at_0_K_eV": {"F": -3.23, "Se": -0.04}, "in_equilibrium_with": ["solid Te₂Se from our own calculations", "solid In₂Se₃ (structure by analogy)", "solid InF₃ from the Materials Project"]}}, "ground_state": {"method": "r²SCAN+rVV10", "program": "our DFT code", "energy_above_hull_meV_per_atom": 0, "magnetic_order": "none"}, "notes_on_the_results": {"notes": ["Aligned by the mean electrostatic potential, HSE06's valence-band top lies 0.28 eV below r²SCAN+rVV10's, and its conduction-band bottom 0.16 eV above r²SCAN+rVV10's, whose gap is 1.61 eV with the supercell's settings. These values leave out spin–orbit coupling, which hardly changes the ground state's gap. Unless it is said below, a deep level stays put while those edges move, so its depth changes by that edge's shift.", "The level (+1/−1) takes more than one electron at once (negative U), and there the charge 0 lies 0.15 eV higher with its electron self-trapped (and its self-interaction taken out).", "At a charge of +1, it has 2 In at 2.19 Å and 1 Te at 3.02 Å, where Se had 2 In at 2.62 Å and 1 Te at 2.84 Å, and lies 0.9 Å off the site. At a charge of −1, it has 2 In at 2.23 Å, where Se had 2 In at 2.62 Å and 1 Te at 2.84 Å (of which 1 Te is now 3.13 Å away), and lies 0.9 Å off the site, and one Te atom has moved 0.9 Å off its site.", "The following capture's numbers are only for information, and aren't settled, since one of its two states is never stable. At a charge of 0 the defect can capture a hole from the valence-band top, which frees 1.36 eV. The atoms then move, by 5.1 amu^½ Å in mass-weighted distance, and give 0.71 eV to phonons, so the emission peaks at 0.66 eV. Of that relaxation, 0.10 eV is the correction for the cell's size, mostly for the ions' polarisation beyond it. The motion and its forces are only those within the cell. By the forces that set off that motion, the phonons' mean energy is 16 meV, and so the Huang–Rhys factor is 45. That makes the band 0.25 eV wide at half its height in the cold, and 0.46 eV at 300 K. The two states' parabolas cross 0.15 eV up, which is the classical barrier to capture without light. Any error in HSE06's gap passes into these energies. This capture is at the level (+1/0), 1.36 eV above the valence-band top and 0.69 eV below the conduction-band bottom. That isn't among the levels above, since the state at a charge of 0 misses being stable by 0.15 eV where it comes nearest. In that state the electron traps itself. 48% of its orbital is on one Te, with 31% on one Se nearby. The Te's 3 bonds to Se, of 2.60 to 2.85 Å, change by between −0.05 and +0.46 Å. The Te moves 0.25 Å relative to those neighbours.", "With the Fermi level at the valence-band top, the formation energy is 1.58 eV at a charge of 0. By these runs that charge is never stable."]}, "run_times": {"this_property": ["Our DFT code, r²SCAN single point, 2 runs (7 atoms): 5 s (45 k-points) and 33 s (192 k-points) on 4 vCPUs (Intel Xeon Platinum 8488C).", "Our DFT code, r²SCAN single point with band energies, 5 runs (7 atoms): from 5 s (45 k-points, bands at 43 k-points) to 15 s (45 k-points, bands at 57 k-points) on 4 vCPUs, summing to 53 s.", "Our DFT code, HSE06 single point with band energies (7 atoms, 45 k-points, bands at 7 k-points): 72 s on 16 vCPUs (Intel Xeon).", "Our DFT code, r²SCAN DFPT Γ-point phonons, permittivity and Born charges with their ground state (7 atoms, 72 k-points, 6×6×6 k-mesh for the density and further k-points of its own for the field's response): 3.3 min on 4 vCPUs (Intel Xeon Platinum 8375C).", "pydefect, finite-size charge corrections, 17 runs: 2 to 3 s each on 4 vCPUs (AMD EPYC), summing to 45 s.", "Its runs, timed or not, include those on the perfect crystal, and any on an element, but not those behind its hull of competing phases."]}}